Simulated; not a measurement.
{"material": "amorphous SiO₂/largely crystalline HfO₂ with an oxide layer of 50% Li and 50% U", "family": "dipole layers between amorphous silica and largely crystalline hafnia", "design": {"dopant": "Li", "codopant": "U", "share": 50}, "added_cations_1e14_per_cm2": {"Li": 3.63, "U": 3.63}, "method": "Learned potentials made this structure. NEP89 quenched the two films, and PET-MAD relaxed them, and then, with every mass set to 25 u, melted the middle of the stack at 5000 K, held it at 3200 K for 4.5 ps, cooled it to 1400 K in 9 ps and then to 100 K, and relaxed it. r²SCAN at 500 eV (PAW, Γ point, dipole correction) then relaxed it for up to 12 steps, towards 0.12 eV/Å. Atoms tagged 0 stayed where the potentials put them, and those tagged 2 moved as one body. The undoped stacks' and crystalline oxides' values were calculated beforehand in the DFT code, with the same PAW files. A threshold shift is the vacuum step of a blank, which is the same stack with a layer of HfO₂, less this stack's.", "check_against_measurements": "This method missed its check: for six elements, differences between mean shifts were 0.32 V off, where 0.25 was allowed and predicting no change gives 0.44. That supports a large change's direction, and not its size. The other quantities are unchecked. No measured shift was compared for Li. No measured shift was compared for U.", "limits": "There is no silicon channel, gate metal or fixed charge, and the layer was put at the interface by hand. The potentials have no explicit long-range electrostatics. PET-MAD's energies favour large dipoles more than r²SCAN's do, so it probably exaggerates differences between layers. The slab's free faces can set its gap. The melt's height is fixed by an assumed volume for each oxide, which the added thickness mostly repeats.", "note": "This is one small glass. Its step scatters from glass to glass by 0.6 to 1.2 V, depending on the layer, so only the mean of many is a prediction. A state's shares are as the DFT code divides it among the atoms, and another division would give other shares.", "zero_of_the_shifts": "The blank only adds HfO₂ to HfO₂, which should shift nothing, yet its vacuum step lies 0.26 ± 0.05 V from that of the stack with no layer, for an unknown cause. So the zero of these shifts is unsure by about that much, and those from the blank were mostly more negative than the measured ones.", "threshold_shift_of_all_cells_V": {"mean": -0.603, "standard_error": 0.077, "cells": 122, "mean_from_the_stack_with_no_layer": -0.338}, "r2SCAN": {"vacuum_step_hafnia_less_silica_eV": -0.304, "slab_gap_eV": 1.115, "highest_filled_state_shares": {"O": 0.94, "Si": 0.0, "Hf": 0.05, "Li": 0.0, "U": 0.0}, "lowest_empty_state_shares": {"O": 0.1, "Si": 0.0, "Hf": 0.0, "Li": 0.0, "U": 0.9}, "threshold_shift_V": -1.24, "largest_force_left_eV_per_angstrom": 0.097, "dopants": {"Li": {"effective_coordination_number": 3.64, "oxygen_bond_angstrom": 2.051, "share_of_its_oxygens_on_Si": 0.25, "share_of_its_oxygens_on_Hf": 0.69}, "U": {"effective_coordination_number": 5.26, "oxygen_bond_angstrom": 2.073, "share_of_its_oxygens_on_Si": 0.27, "share_of_its_oxygens_on_Hf": 0.64}}, "Si_O_Si_bridges": 42, "oxygens_on_one_Si": 12, "O_O_bonds": 0}, "structure_from_the_learned_potentials": {"cell_angstrom": [10.5, 10.5, 29.0], "elements": "O Si Si Si O O O Si O O O O O O O Si O O Si Si O O Si O O Si O O Si O Si O Si O Si O O O Si O O O O O Si Si O O O Si O O O O Si O O Si O O O O O Si O Si O Si Si Si O O O O O Hf O Hf O O Hf Hf Hf Hf Hf O O O Hf O O O O Hf O Hf O O O O O O O O O O O O O Hf O Hf Hf O Hf Hf O O O O Hf Hf O O O Hf O O Hf O Hf Hf Hf O O O Hf O O O O Hf O O Li O O Li Li U O O O O O U O O O Li O O U O O U", "tags": "1110101001101010110001001000111010000111111011110110101010000101001110101111211111112121212222212212122212221221222111112111222111222211221221211111111111111111111111", "positions_angstrom": [[10.35, 6.601, 13.975], [6.893, 8.514, 10.547], [1.649, 7.005, 11.644], [6.634, 8.382, 7.57], [5.044, 1.335, 17.104], [3.826, 2.789, 8.885], [6.949, 1.683, 12.912], [9.465, 2.589, 8.338], [0.504, 2.255, 7.874], [7.918, 6.741, 12.821], [1.832, 6.683, 10.018], [0.215, 10.23, 7.831], [8.315, 8.898, 11.248], [9.564, 5.928, 6.15], [5.788, 9.321, 11.371], [0.152, 10.073, 6.196], [0.315, 2.845, 11.773], [5.205, 2.491, 11.193], [8.408, 1.641, 5.901], [4.251, 2.934, 7.345], [5.741, 6.997, 7.572], [4.432, 8.414, 13.434], [5.97, 5.375, 7.493], [7.142, 5.053, 6.429], [6.351, 6.97, 10.411], [5.689, 0.572, 6.163], [8.088, 7.968, 7.027], [10.138, 7.206, 8.461], [1.529, 1.823, 11.453], [8.948, 4.338, 12.267], [5.916, 5.421, 10.356], [8.391, 1.663, 7.536], [4.036, 3.295, 10.408], [6.766, 9.087, 9.012], [2.854, 0.858, 6.209], [1.548, 0.157, 5.537], [4.211, 0.313, 5.493], [1.252, 0.951, 10.073], [0.209, 6.47, 9.794], [7.029, 4.742, 14.222], [4.365, 4.899, 10.424], [5.906, 8.597, 17.639], [2.716, 2.879, 11.208], [4.683, 4.481, 7.046], [7.638, 5.156, 12.77], [2.938, 5.567, 13.987], [6.719, 9.798, 13.859], [9.135, 2.588, 9.949], [3.076, 2.492, 6.284], [5.65, 5.245, 14.94], [10.305, 4.918, 10.036], [6.43, 4.784, 8.929], [10.441, 7.098, 11.325], [9.149, 4.119, 7.941], [7.616, 0.666, 14.036], [2.651, 0.53, 7.819], [1.885, 8.398, 12.344], [9.586, 7.378, 6.927], [9.504, 0.503, 5.502], [8.792, 3.213, 5.502], [6.974, 1.133, 5.312], [4.581, 0.46, 12.819], [6.045, 9.573, 6.657], [5.383, 9.55, 12.914], [5.433, 1.809, 7.2], [8.686, 4.574, 6.447], [7.72, 1.314, 15.487], [5.331, 1.886, 12.691], [9.744, 3.732, 10.999], [1.196, 0.878, 8.453], [4.674, 2.681, 13.933], [10.424, 8.464, 6.03], [9.052, 4.956, 16.171], [10.199, 3.13, 18.011], [1.45, 2.685, 19.983], [10.399, 4.3, 19.648], [10.115, 1.283, 21.872], [6.408, 1.504, 18.87], [5.106, 7.58, 19.936], [4.955, 2.57, 19.964], [2.636, 8.716, 14.276], [1.113, 1.516, 18.178], [9.918, 9.13, 19.582], [6.604, 8.986, 19.56], [6.615, 5.062, 23.261], [9.988, 2.82, 14.749], [4.866, 9.014, 23.625], [7.923, 2.497, 20.074], [4.866, 7.646, 22.155], [3.383, 7.995, 17.841], [3.111, 3.811, 21.675], [6.615, 6.529, 21.866], [10.118, 3.811, 21.678], [10.114, 5.06, 23.264], [3.113, 1.282, 21.87], [8.926, 2.67, 16.459], [4.862, 3.764, 23.626], [1.368, 9.01, 23.627], [7.072, 6.08, 18.117], [10.114, 6.53, 21.871], [5.078, 5.03, 19.44], [1.367, 3.763, 23.638], [1.364, 0.953, 23.688], [8.365, 0.957, 23.686], [2.574, 0.162, 18.34], [8.361, 6.208, 23.685], [6.622, 3.809, 21.678], [4.866, 0.955, 23.68], [9.161, 8.504, 17.715], [4.866, 2.396, 22.154], [6.622, 9.059, 21.672], [0.394, 1.044, 14.451], [1.364, 7.645, 22.152], [1.364, 6.207, 23.685], [8.366, 7.647, 22.153], [3.288, 3.98, 19.448], [0.04, 0.408, 19.332], [3.268, 5.493, 17.845], [9.106, 0.282, 13.42], [10.276, 5.907, 18.354], [10.115, 10.307, 23.258], [1.706, 6.816, 18.253], [7.749, 0.015, 19.025], [2.171, 1.626, 15.474], [3.117, 6.531, 21.87], [6.617, 10.31, 23.257], [10.117, 9.059, 21.671], [0.638, 7.421, 16.656], [7.028, 4.3, 19.563], [8.314, 7.99, 20.115], [1.364, 2.398, 22.162], [8.367, 2.4, 22.159], [3.114, 10.306, 23.257], [8.37, 3.765, 23.636], [5.125, 10.404, 19.407], [2.801, 2.917, 17.753], [3.114, 5.059, 23.262], [6.619, 1.281, 21.867], [8.641, 5.131, 20.092], [4.867, 6.207, 23.688], [8.368, 9.013, 23.628], [4.179, 9.95, 17.444], [3.114, 9.058, 21.67], [2.392, 4.254, 14.766], [3.315, 10.371, 20.19], [3.513, 9.856, 15.616], [5.153, 4.108, 16.055], [0.312, 4.488, 14.452], [10.402, 9.341, 16.333], [9.109, 6.74, 16.864], [0.638, 9.461, 14.549], [1.095, 8.023, 19.774], [5.71, 6.544, 15.875], [4.545, 5.421, 13.767], [2.631, 6.873, 14.877], [9.438, 8.105, 13.331], [8.644, 8.176, 15.132], [1.574, 0.942, 12.778], [7.259, 3.096, 17.776], [8.592, 0.308, 11.462], [2.2, 5.749, 12.515], [1.696, 5.268, 19.766], [3.727, 2.704, 15.823], [6.598, 4.74, 11.627], [10.341, 0.957, 16.538], [5.093, 6.669, 17.961]]}, "structure_after_r2SCAN": {"cell_angstrom": [10.5, 10.5, 29.0], "elements": "O Si Si Si O O O Si O O O O O O O Si O O Si Si O O Si O O Si O O Si O Si O Si O Si O O O Si O O O O O Si Si O O O Si O O O O Si O O Si O O O O O Si O Si O Si Si Si O O O O O Hf O Hf O O Hf Hf Hf Hf Hf O O O Hf O O O O Hf O Hf O O O O O O O O O O O O O Hf O Hf Hf O Hf Hf O O O O Hf Hf O O O Hf O O Hf O Hf Hf Hf O O O Hf O O O O Hf O O Li O O Li Li U O O O O O U O O O Li O O U O O U", "tags": "1110101001101010110001001000111010000111111011110110101010000101001110101111211111112121212222212212122212221221222111112111222111222211221221211111111111111111111111", "positions_angstrom": [[10.36, 6.668, 13.89], [6.865, 8.488, 10.534], [1.601, 6.973, 11.617], [6.634, 8.382, 7.57], [4.995, 1.362, 16.854], [3.826, 2.789, 8.885], [6.926, 1.516, 12.74], [9.465, 2.589, 8.338], [0.504, 2.255, 7.874], [7.93, 6.722, 12.788], [1.841, 6.699, 9.995], [0.215, 10.23, 7.831], [8.281, 8.9, 11.236], [9.564, 5.928, 6.15], [5.738, 9.236, 11.366], [0.152, 10.073, 6.196], [0.341, 2.824, 11.745], [5.239, 2.472, 11.094], [8.408, 1.641, 5.901], [4.251, 2.934, 7.345], [5.741, 6.997, 7.572], [4.246, 8.369, 13.35], [5.97, 5.375, 7.493], [7.142, 5.053, 6.429], [6.358, 6.945, 10.391], [5.689, 0.572, 6.163], [8.088, 7.968, 7.027], [10.138, 7.206, 8.461], [1.558, 1.801, 11.443], [9.007, 4.365, 12.23], [5.915, 5.404, 10.348], [8.391, 1.663, 7.536], [4.039, 3.298, 10.394], [6.766, 9.087, 9.012], [2.854, 0.858, 6.209], [1.548, 0.157, 5.537], [4.211, 0.313, 5.493], [1.268, 0.937, 10.066], [0.235, 6.429, 9.745], [6.996, 4.651, 14.118], [4.361, 4.902, 10.432], [5.903, 8.609, 17.392], [2.746, 2.863, 11.221], [4.683, 4.481, 7.046], [7.661, 5.136, 12.718], [2.903, 5.469, 13.899], [6.514, 9.758, 13.881], [9.125, 2.585, 9.945], [3.076, 2.492, 6.284], [5.598, 5.168, 14.793], [10.391, 4.86, 9.98], [6.43, 4.784, 8.929], [10.4, 7.03, 11.261], [9.149, 4.119, 7.941], [7.497, 0.566, 13.986], [2.651, 0.53, 7.819], [1.743, 8.355, 12.366], [9.586, 7.378, 6.927], [9.504, 0.503, 5.502], [8.792, 3.213, 5.502], [6.974, 1.133, 5.312], [4.483, 0.424, 12.648], [6.045, 9.573, 6.657], [5.23, 9.498, 12.873], [5.433, 1.809, 7.2], [8.686, 4.574, 6.447], [7.57, 1.319, 15.376], [5.314, 1.804, 12.56], [9.784, 3.718, 10.97], [1.196, 0.878, 8.453], [4.695, 2.606, 13.814], [10.424, 8.464, 6.03], [9.052, 4.968, 15.893], [10.22, 3.122, 17.73], [1.466, 2.691, 19.71], [10.438, 4.271, 19.395], [10.14, 1.313, 21.63], [6.426, 1.541, 18.673], [5.135, 7.613, 19.679], [4.952, 2.606, 19.728], [2.496, 8.61, 14.313], [1.122, 1.518, 17.855], [9.967, 9.119, 19.363], [6.66, 9.014, 19.31], [6.64, 5.092, 23.018], [9.873, 2.772, 14.538], [4.891, 9.044, 23.383], [7.95, 2.534, 19.823], [4.891, 7.676, 21.913], [3.367, 8.016, 17.589], [3.135, 3.841, 21.433], [6.639, 6.56, 21.624], [10.143, 3.841, 21.436], [10.139, 5.09, 23.021], [3.138, 1.312, 21.627], [8.846, 2.671, 16.276], [4.887, 3.794, 23.383], [1.392, 9.04, 23.384], [7.117, 6.092, 17.889], [10.139, 6.56, 21.628], [5.104, 5.08, 19.241], [1.392, 3.794, 23.395], [1.389, 0.983, 23.445], [8.389, 0.987, 23.444], [2.616, 0.211, 18.189], [8.386, 6.238, 23.442], [6.647, 3.839, 21.435], [4.891, 0.985, 23.437], [8.992, 8.441, 17.55], [4.89, 2.426, 21.912], [6.647, 9.089, 21.43], [0.314, 1.022, 14.357], [1.389, 7.675, 21.91], [1.388, 6.237, 23.442], [8.39, 7.677, 21.91], [3.314, 4.013, 19.257], [0.061, 0.38, 19.009], [3.286, 5.514, 17.651], [8.989, 0.156, 13.394], [10.356, 5.805, 17.987], [10.14, 10.337, 23.016], [1.71, 6.823, 18.025], [7.758, 0.059, 18.752], [1.934, 1.605, 15.606], [3.141, 6.561, 21.628], [6.642, 10.34, 23.014], [10.142, 9.09, 21.429], [0.587, 7.615, 16.53], [7.069, 4.353, 19.36], [8.336, 8.018, 19.896], [1.389, 2.428, 21.919], [8.392, 2.43, 21.917], [3.139, 10.337, 23.014], [8.395, 3.795, 23.394], [5.154, 10.43, 19.173], [2.863, 2.949, 17.541], [3.138, 5.089, 23.019], [6.643, 1.311, 21.625], [8.708, 5.169, 19.807], [4.891, 6.237, 23.445], [8.393, 9.044, 23.386], [4.156, 9.942, 17.279], [3.139, 9.089, 21.428], [2.37, 4.107, 14.616], [3.332, 10.481, 20.005], [3.426, 9.927, 15.443], [5.058, 4.082, 15.919], [0.148, 4.463, 14.284], [10.058, 9.411, 16.136], [9.084, 6.722, 16.666], [0.543, 9.436, 14.433], [1.116, 8.004, 19.546], [5.704, 6.507, 15.66], [4.5, 5.345, 13.608], [2.597, 6.726, 14.86], [9.441, 8.15, 13.193], [8.612, 8.222, 14.968], [1.599, 0.922, 12.765], [7.224, 3.145, 17.557], [8.325, 0.422, 11.468], [2.128, 5.695, 12.457], [1.696, 5.287, 19.55], [3.681, 2.594, 15.668], [6.649, 4.693, 11.563], [10.126, 0.899, 16.35], [5.098, 6.677, 17.749]]}, "run_times": ["melt and quench of 2 cells with the learned potential PET-MAD, 64 runs (166 atoms): 2,204 to 5,526 s each on 4 vCPUs (AMD EPYC, Intel Xeon).", "r²SCAN relaxation, 127 runs (166 atoms): 460 to 5,782 s each on 16 vCPUs (AMD EPYC, Intel Xeon).", "HSE06 single point, 4 runs (166 atoms): 668 to 1,312 s each on 16 vCPUs (AMD EPYC, Intel Xeon)."]}